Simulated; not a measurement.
{"formula": "MgZn2(AsO4)2", "space_group": "P2_1/c", "property": "point defect", "of": {"defect": "Al on Mg's site"}, "method": {"name": "r²SCAN supercell at one k-point, searched from several starting structures in PBEsol, corrected for its size, and set against HSE06's band edges", "program": "VASP 6.6.1, with our DFT code for the band edges and the permittivity, and pydefect 0.10.1 for the correction"}, "notes": ["Charges from +1 to −1 were calculated, in a supercell of 78 atoms whose images lie 9.9 Å apart. There, at one mean-value k-point, away from Γ, VASP relaxed eleven defect structures with PBEsol, and then, with r²SCAN, the best at each charge that the defect held. A relaxation stops, often at its first step in the second functional, once it is predicted to gain under 4 meV more in the first or 8 meV in the second, and that gain is counted. One that runs out of steps may have up to 50 meV left. The size correction (after Kumagai and Oba) uses a static permittivity of 6.4 to 8.3 by axis.", "The remaining notes are on the crystal's structure and ground state.", "The gap in r²SCAN is typically 20 to 30% too narrow, by our tests."], "caution": "Some of these results are doubtful; see the notes after them.", "structure": {"cell": {"a": 5.296, "b": 8.401, "c": 8.871, "beta": 119.76}, "sites": [["Mg", "2a", 0, 0, 0], ["Zn", "4e", 0.0175, 0.1388, 0.6127], ["As", "4e", 0.3536, 0.6939, 0.3062], ["O", "4e", 0.1762, 0.6278, 0.7436], ["O", "4e", 0.2132, 0.5668, 0.1357], ["O", "4e", 0.2753, 0.6365, 0.4595], ["O", "4e", 0.2847, 0.1982, 0.1155]], "relaxed_in": "r²SCAN", "starting_structure": "a calculated one from the Materials Project"}, "values": {"host_band_gap_eV": 4.89, "stable_charges": [1, 0], "further_charges_may_be_stable": true, "transition_levels": [{"charges": "+1/0", "above_valence_band_eV": null, "below_conduction_band_eV": null}], "formation_energy_with_fermi_level_at_valence_band_top_eV": {"+1": -2.25, "0": null, "-1": 6.68}, "formation_energy_with_fermi_level_in_mid_gap_eV": 0.2, "growth_for_these_energies": {"favours_the_defect": "most", "chemical_potentials_from_elements_at_0_K_eV": {"Al": -6.12, "Mg": -5.15}, "in_equilibrium_with": ["solid Zn₃(AsO₄)₂ from the Materials Project", "solid As₂O₃ from the Materials Project", "solid AlAsO₄ from the Materials Project", "solid ZnAl₂O₄ from the Materials Project"]}, "unpaired_electrons": {"+1": 0, "0": 1}}, "ground_state": {"method": "r²SCAN", "program": "our DFT code", "energy_above_hull_meV_per_atom": 0, "magnetic_order": "none"}, "notes_on_the_results": {"notes": ["Aligned by the mean electrostatic potential, HSE06's valence-band top lies 0.90 eV below r²SCAN's, and its conduction-band bottom 0.44 eV above r²SCAN's, whose gap is 3.55 eV with the supercell's settings. Unless it is said below, a deep level stays put while those edges move, so its depth changes by that edge's shift.", "It isn't known whether the defect can turn negative.", "At a charge of +1, it has 6 O at 1.86 to 2.01 Å, where Mg had 6 O at 2.02 to 2.17 Å. At a charge of 0 the defect has the localised electron. 30% of its orbital is on one As, with 52% in all on three O nearby. The As's 4 bonds to O, of 1.68 to 1.72 Å, lengthen by between 0.05 and 0.18 Å. The As moves 0.25 Å relative to those neighbours.", "At a charge of −1 it or the atoms near it can rearrange, but the best such structure that was found misses being stable by 0.15 eV where it comes nearest: it has 6 O at 1.74 to 2.09 Å, where Mg had 6 O at 2.02 to 2.17 Å, and one O atom has moved 0.8 Å off its site.", "The following capture's numbers are only for information, and aren't settled, since the energy of one of its two charges isn't. At a charge of 0 the defect can capture a hole from the valence-band top, which frees 3.89 eV. The atoms then move, by 4.3 amu^½ Å in mass-weighted distance, and give 2.11 eV to phonons, so the emission peaks at 1.77 eV. Of that relaxation, 0.36 eV is the correction for the cell's size, mostly for the ions' polarisation beyond it. The motion and its forces are only those within the cell. By the forces that set off that motion, the phonons' mean energy is 56 meV, and so the Huang–Rhys factor is 38. That makes the band 0.81 eV wide at half its height in the cold, and 0.91 eV at 300 K. The two states' parabolas cross 0.37 eV up, which is the classical barrier to capture without light. Any error in HSE06's gap passes into these energies.", "At a charge of 0 the electron is loosely trapped. In our tests such ones came out up to 1.1 eV deeper than in HSE06, so that charge's energy and levels aren't settled.", "These numbers aren't settled, and are only for information. With the Fermi level at the valence-band top, the formation energy came out at 1.64 eV at a charge of 0. A localised carrier's energy is from an orbital of the distorted cell without it, and moves with its band edge from r²SCAN to HSE06. Counted from the valence-band top, the runs put the level (+1/0) at 3.89 eV.", "O₂ is taken as no richer than at 1000 K and 1 bar, and all else is at 0 K. With the Fermi level less than 2.25 eV above the valence-band top its energy is below zero, so it would form until it had pushed the Fermi level back.", "Only the nearest neighbours are listed, so longer bonds may be left out. HSE06 often makes so wide a gap too narrow, by a few tenths of an eV or, in the widest, by over 2 eV, so levels may lie further from one edge or both than is given, and one just inside the true gap may be missed. The edges' error also passes into the formation energies of charged states, and of those with a shallow or localised carrier."], "on_the_method": {"known_error": "Twenty donors' levels were 0.15 eV from measured ones on average, but the seven deeper than 0.1 eV were 0.4 off and the worst 1.4; formation energies were 0.5 eV off for Schottky and Frenkel pairs, nearly all in halides, and a like calculation of neutral oxygen vacancies was 0.8 eV off."}}, "run_times": {"this_property": ["Our DFT code, r²SCAN single point (26 atoms, 36 k-points): 28 s on 4 vCPUs (Intel Xeon).", "Our DFT code, HSE06 single point with band energies (26 atoms, 20 k-points, bands at 4 k-points): 2.4 min on 16 vCPUs (Intel Xeon).", "Our DFT code, r²SCAN single point with band energies (26 atoms, 60 k-points, bands at 4 k-points): 6 s on 16 vCPUs (AMD EPYC).", "Our DFT code, r²SCAN DFPT Γ-point phonons, permittivity and Born charges with their ground state (26 atoms, 36 k-points, further k-points of its own for the field's response): 1.9 min on 16 vCPUs (Intel Xeon).", "pydefect, finite-size charge corrections, 14 runs: 2 to 3 s each on 4 vCPUs (AMD EPYC), summing to 39 s.", "Its runs, timed or not, include those on the perfect crystal, and any on an element, but not those behind its hull of competing phases."]}}